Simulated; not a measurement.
{"formula": "Y2Ni12P7", "space_group": "P-6", "property": "surface energy and work function", "of": {"face": "(1 0 -1 0)", "terminations": ["NiP, with Ni at 0.17 Å beneath it as cut", "Ni, with P at 0.17 Å and Y at 0.46 Å beneath it as cut"]}, "method": {"name": "r²SCAN on a slab", "program": "dft", "known_error": "In our r²SCAN tests, work functions were 0.2 eV too low on average and up to 0.7 (37 faces of 16 crystals), and five elements' mean surface energies within 21% of measurement; compounds' are untested."}, "notes": ["The slab has no spin, so any moment that Ni would take up at the face is left out.", "The surface stress is rough: in our test on one face of a metal, it went from 0.8 to 1.9 N/m with the mesh and the thickness.", "The cut breaks 21.2 Ni–Ni (2.62 to 2.81 Å), 18.2 Ni–P (2.13 to 2.56 Å), 9.1 Y–Ni (2.94 to 3.09 Å) and 6.1 Y–P (2.85 Å) bonds per nm², for the two new faces together.", "The slab's two sides differ, so its energy and stress are their means, and any pair of numbers is in the order of the terminations.", "The slab is bare and stoichiometric. A learned potential (PET-OMat) chose its cut and starting positions, from which r²SCAN relaxed it, with its middle held. A reconstruction may have been missed, and no other thickness was tried."], "structure": {"cell": {"a": 8.977, "c": 3.671}, "sites": [["Y", "1a", 0, 0, 0], ["Y", "1d", "1/3", "2/3", 0.5], ["Ni", "3j", 0.0994, 0.3945, 0], ["Ni", "3j", 0.3929, 0.211, 0], ["Ni", "3k", 0.0475, 0.7635, 0.5], ["Ni", "3k", 0.5468, 0.1203, 0.5], ["P", "1e", "2/3", "1/3", 0], ["P", "3j", 0.0737, 0.6295, 0], ["P", "3k", 0.2633, 0.0384, 0.5]], "relaxed_in": "r²SCAN", "starting_structure": "a calculated one from the Materials Project", "slab": {"atoms": 42, "thickness_A": 15.5, "surface_cell": {"a": 3.67, "b": 8.98, "gamma": 90.0}}}, "values": {"mean_surface_energy_J_per_m2": 1.36, "work_function_eV": [4.92, 3.86], "mean_tensile_surface_stress_averaged_over_directions_N_per_m": 1.2, "outer_atoms_move_out_from_slab_middle_A": [{"Ni": -0.29, "P": 0.01}, {"Ni": -0.24}]}, "ground_state": {"method": "r²SCAN", "program": "dft", "energy_above_hull_meV_per_atom": 0, "magnetic_order": "none"}, "run_times": {"this_property": ["The learned potential PET-OMat, first guess at the structure, which DFT may not use (21 atoms): 8 s on 4 vCPUs (AMD EPYC).", "The learned potential PET-OMat, screening and relaxations of candidate slabs, 5 runs: from 36 s (at most 112 atoms, 1 face) to 3.2 min (at most 112 atoms, 10 faces) on 16 vCPUs, summing to 9.0 min.", "r²SCAN relaxation in a fixed cell, 3 runs (cell with vacuum): from 43 s (63 atoms, 25 k-points, 5 steps) to 2.2 min (42 atoms, 50 k-points, 5 steps) on 16 vCPUs, summing to 4.6 min.", "r²SCAN single point, 6 runs: from 27 s (21 atoms, 882 k-points) to 4.6 min (63 atoms, 60 k-points, cell with vacuum) on 16 vCPUs, summing to 10 min.", "Together these used 6.4 vCPU-hours.", "These runs were for 3 cuts of its faces together."]}}